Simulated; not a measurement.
{"formula": "Nb5Si3", "space_group": "I4/mcm", "property": "Raman spectrum", "method": {"name": "harmonic modes at Γ, from force constants by perturbation theory in r²SCAN", "program": "The DFT code, with our own scripts for the modes and their symmetries", "known_error": "In our tests on 8 metals, half of 23 measured Raman lines were met within 2.1%, but three were 13 to 15% off."}, "notes": ["Only a few kinds of bond are examined in naming a mode's motion, so it may also stretch others.", "The lines' areas aren't calculated.", "The k-points can move a metal's low modes far: in our tests a denser mesh raised one by half in one metal, and made a large imaginary one real in another.", "The remaining notes are on the crystal's structure and ground state.", "A real form can lie above another if it is made at high pressure or temperature. DFT can also misrank two forms, as r²SCAN puts rutile above anatase, and hcp Co above bcc."], "caution": "Some of these results are doubtful; see the notes after them.", "structure": {"cell": {"a": 10.05, "c": 5.063}, "sites": [["Nb", "4b", 0, 0.5, 0.25], ["Nb", "16k", 0.0761, 0.219, 0], ["Si", "4a", 0, 0, 0.25], ["Si", "8h", 0.1645, 0.6645, 0]], "relaxed_in": "r²SCAN", "starting_structure": "a measured one from the Crystallography Open Database"}, "values": {"lines_allowed_by_symmetry": 15, "strongest_line_cm-1": null, "strongest_line_percent_of_area": null, "strongest_line_efficiency_1e-9_per_cm_per_sr": null, "total_efficiency_1e-9_per_cm_per_sr": null, "lines": [{"frequency_cm-1": 118, "symmetry": "Eg", "kinetic_energy_and_motion": "Nb 84%, Si 16%"}, {"frequency_cm-1": 135, "symmetry": "B1g", "kinetic_energy_and_motion": "Nb 85%, Si 15%"}, {"frequency_cm-1": 157, "symmetry": "Eg", "kinetic_energy_and_motion": "Nb 88%"}, {"frequency_cm-1": 187, "symmetry": "B2g", "kinetic_energy_and_motion": "Nb 96%"}, {"frequency_cm-1": 187, "symmetry": "A1g", "kinetic_energy_and_motion": "Nb 92%"}, {"frequency_cm-1": 193, "symmetry": "Eg", "kinetic_energy_and_motion": "Nb 91%"}, {"frequency_cm-1": 194, "symmetry": "B1g", "kinetic_energy_and_motion": "Nb 97%"}, {"frequency_cm-1": 194, "symmetry": "B2g", "kinetic_energy_and_motion": "Nb 98%"}, {"frequency_cm-1": 213, "symmetry": "A1g", "kinetic_energy_and_motion": "Nb 97%"}, {"frequency_cm-1": 252, "symmetry": "Eg", "kinetic_energy_and_motion": "Si 69%, Nb 31%; stretches Nb–Si"}, {"frequency_cm-1": 296, "symmetry": "B2g", "kinetic_energy_and_motion": "Nb 78%, Si 22%"}, {"frequency_cm-1": 356, "symmetry": "B1g", "kinetic_energy_and_motion": "Si 82%, Nb 18%; stretches Nb–Si"}, {"frequency_cm-1": 380, "symmetry": "Eg", "kinetic_energy_and_motion": "Si 94%; stretches Nb–Si"}, {"frequency_cm-1": 385, "symmetry": "A1g", "kinetic_energy_and_motion": "Si 89%; stretches Nb–Si"}, {"frequency_cm-1": 394, "symmetry": "B2g", "kinetic_energy_and_motion": "Si 73%, Nb 27%; stretches Nb–Si"}], "optical_modes_by_where_symmetry_allows_them": {"Raman": "3A1g + 3B1g + 4B2g + 5Eg", "infrared": "3A2u + 7Eu", "neither Raman nor infrared": "A1u + 4A2g + 2B1u + B2u"}}, "ground_state": {"method": "r²SCAN", "program": "dft", "energy_above_hull_meV_per_atom": 44, "magnetic_order": "none"}, "notes_on_the_results": {"notes": ["In r²SCAN the crystal has no gap, so any laser would be in resonance.", "A separate calculation of its harmonic spectrum, by frozen waves, found no imaginary mode at its own wavevectors.", "The remaining notes are on the crystal's structure and ground state.", "The crystal lies 44 meV per atom above another structure of this formula, a measured one (COD 1528784) in space group I4/mcm too but with its atoms arranged differently."]}, "run_times": {"this_property": ["r²SCAN DFPT Γ-point phonons with their ground state (16 atoms, 360 k-points): 17 min on 16 vCPUs (AMD EPYC)."]}}